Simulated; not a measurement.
{"material": "A free film of monoclinic (P2₁/c) Hf0.5Zr0.5O2 with (011) faces, 8 layers of cations thick, at its crystal's own lattice, with 3 × (HF taken up) on each face of the cell", "series": ["A free film of monoclinic (P2₁/c) Hf0.5Zr0.5O2 with (011) faces, 8 layers of cations thick, at its crystal's own lattice, with both faces ended alike. What changes is the ending.", "A free film of a compound in the phase monoclinic (P2₁/c) with (011) faces, 8 layers of cations thick, at its crystal's own lattice, with 3 × (HF taken up) on each face of the cell. What changes is the compound.", "A free film of monoclinic (P2₁/c) Hf0.5Zr0.5O2 with (011) faces, 8 layers of cations thick, at its crystal's own lattice, with n × (HF taken up) on each face of the cell. What changes is the number n.", "A free film of Hf0.5Zr0.5O2 with faces that come from the fluorite cube's {110}, 8 layers of cations thick, at its crystal's own lattice, with 3 × (HF taken up) on each face of the cell. What changes is the phase and its face."], "method": "Plane-wave PAW DFT in VASP 6.6.1, with static nuclei and a 600 eV cutoff, on a neutral periodic film of Zr8Hf8O32F6H6 with 14 Å of vacuum and a dipole correction. It was cut from the crystal's r²SCAN+rVV10 structure (indexed on a cell of 5.107, 5.209 and 5.268 Å at 90.0°, 99.2° and 90.0°), with a face of 5.107 × 7.409 Å at 83.5°. Hf and Zr fill alternate planes, which cross the film. Energies are on a 3×1 k-mesh that is shifted off Γ. Levels are on a 2×2 one with Γ, which can miss a band's edge, and so are HSE06's energies, as differences from r²SCAN+rVV10's. One-shot HSE06 is HSE06's energy and levels on r²SCAN+rVV10's orbitals, without self-consistency. There is no vibrational energy, substrate or electrode. The learned potential PET-MAD, with an electrostatic term of ours, relaxed 1241 arrangements of a face on 1 cut of the crystal, with the inside held, and then 47 whole films. With its steps, r²SCAN+rVV10 relaxed 6 structures, and this is the lowest that keeps the phase. The others ended +0.00, +0.13, +0.27, +0.28 and +0.41 eV from it. No larger cell was searched, and no other phase unless the film fell into it. Every atom was free, with no symmetry. The other functionals' values are single points on that structure and on its crystal's. By our own marks, a film keeps its phase if at most a twentieth of its middle layers' bonds break, as few are new, and as vectors they lie within 0.42 Å of the crystal's on average. A bond that moves by over 1.2 Å counts as broken.", "known_errors": ["We have no measured energy for this sort of ending.", "The crystals' ionisation energies in HSE06, one-shot or self-consistent, against 9 from photoemission on oxides and GaN: 7% off on average (our mark is 10%), and 3 are too large in size; the changes between them are 71% off (mark 50%), and 24 of 27 go the right way. This missed our marks.", "A search with twice the effort, from another seed, found a lower form, by over 0.02 J/m², in 3 of 34 films with an ending or moved ions that keep their phase. The largest gain was 0.09 J/m², or 8% of their mean surface energy.", "The records give the forms so found, but a film with no such start may have missed as much.", "With hydrogen on the faces, the levels depend on which of several nearly tied arrangements is lowest. In 33 of our first 94 watered films with several forms, those within 0.1 eV of each other differed by over 0.5 eV in the vacuum's step, and by up to 1.9 eV, or 30% of an ionisation energy.", "In PBEsol, Quantum ESPRESSO's energies for each area differ from VASP's by 1.1% on average, in 82 of our bare films.", "On average over the 306 of our bare Hf0.5Zr0.5O2 films that had both, one-shot HSE06 differs from self-consistent HSE06 by 0.2% in the energy for each area, +0.05 eV (+0.6%) in the ionisation energy and +0.13 eV (+2.4%) in the gap."], "thickness_at_the_crystal's_density_nm": 1.47, "r²SCAN+rVV10_phase": "Of the 78 bonds that its middle has as cut, it has broken 0, and it has made 0 new. As vectors they lie 0.14 Å from the crystal's. The coordination there is 6.6. So it keeps its phase.", "energies": {"about": "The film's energy over that of its crystal and the gases, for the area of its two faces, so it's their mean. The cell takes up 6 HF, as free molecules at 0 K.", "surface_energy_J_per_m2": {"r²SCAN+rVV10": -0.86, "r²SCAN": -0.961, "PBEsol": -0.864, "LDA": -1.049, "one-shot HSE06": -0.865}, "the_compound's_usual_phase": "monoclinic (P2₁/c)", "the_film's_energy_over_that_phase's_crystal_and_the_gases_meV_per_cation": {"r²SCAN+rVV10": -252.4, "r²SCAN": -282.0, "PBEsol": -253.5, "LDA": -307.7, "one-shot HSE06": -253.7}, "coverage": "7.98 × (HF taken up) per nm²", "energy_of_the_change_from_the_bare_film_eV": {"for": "each (HF taken up)", "r²SCAN+rVV10": -2.15, "r²SCAN": -2.055, "PBEsol": -1.895, "LDA": -2.195, "one-shot HSE06": -1.886, "methods_agree_on_the_sign": "yes"}}, "r²SCAN+rVV10_stress": {"about": "The film's stress beyond its crystal's, as the mean of its two faces. It's positive where a face would shrink, and x is along the cell's first axis.", "surface_stress_N_per_m": {"xx": -0.49, "yy": 0.31, "xy": 0.31}}, "levels_eV": {"the_top's_vacuum_over_the_bottom's": {"r²SCAN+rVV10": -0.06, "r²SCAN": -0.06, "PBEsol": -0.06, "LDA": -0.06}, "about_the_edges": "Against the vacuum beside each face. The film's own edges are its last filled and first empty levels, wherever in the film they lie. The crystal's edges are those of the bulk, placed by the mean potential at the middle layers' cations, so they leave out surface states and confinement.", "the_film's_own_edges": {"r²SCAN+rVV10": {"top": {"ionisation_energy": 7.87, "electron_affinity": 3.39}, "bottom": {"ionisation_energy": 7.93, "electron_affinity": 3.45}, "gap": 4.48}, "one-shot HSE06": {"top": {"ionisation_energy": 8.61, "electron_affinity": 2.93}, "bottom": {"ionisation_energy": 8.67, "electron_affinity": 2.99}, "gap": 5.68}}, "the_crystal's_edges": {"r²SCAN+rVV10": {"top": {"ionisation_energy": 7.81, "electron_affinity": 3.54}, "bottom": {"ionisation_energy": 7.87, "electron_affinity": 3.6}, "gap": 4.27}, "one-shot HSE06": {"top": {"ionisation_energy": 8.54, "electron_affinity": 3.09}, "bottom": {"ionisation_energy": 8.6, "electron_affinity": 3.15}, "gap": 5.45}}, "change_in_the_crystal's_ionisation_energy_from_the_bare_film_as_the_faces'_mean": {"r²SCAN+rVV10": 1.53, "one-shot HSE06": 1.53, "methods_agree_on_the_sign": "yes"}}, "r²SCAN+rVV10_structure": {"about": "Coordinations are Hoppe's effective ones, with their weighted bond lengths. An anion's charge is Bader's, with its hydrogens'. A face's anions are those down to 1.2 Å under its outer layer of cations.", "space_group_within_0.05_A": "P1", "its_cut_leaves_two_like_faces": true, "the_crystal": {"coordination": 6.7, "bond_A": 2.134, "bader_charge_e": 2.66, "anions": ["4 O on 3 cations at 2.09 Å, -1.31 e", "4 O on 4 cations at 2.20 Å, -1.36 e"]}, "layers_of_cations_from_the_top": {"coordination": [6.5, 6.5, 6.6, 6.6, 6.6, 6.6, 6.5, 6.4], "bond_A": [2.104, 2.118, 2.13, 2.127, 2.128, 2.13, 2.12, 2.104], "bader_charge_e": [2.72, 2.67, 2.66, 2.66, 2.66, 2.66, 2.67, 2.72]}, "spacings_between_them_A": [1.602, 2.107, 1.582, 2.125, 1.582, 2.11, 1.606], "their_changes_from_the_crystal's_percent": [4.2, -1.7, 2.9, -0.8, 2.9, -1.5, 4.4], "each_face's_anions_and_any_foreign_ones_inside": {"top": ["2 F on 1 cation at 1.97 Å, -0.74 e", "1 F on 2 cations at 2.13 Å, -0.77 e", "3 O on 3 cations at 2.08 Å, -1.30 e", "1 OH on 3 cations at 2.28 Å, -0.69 e", "1 OH2 on 1 cation at 2.28 Å, +0.06 e"], "bottom": ["2 F on 1 cation at 1.97 Å, -0.74 e", "1 F on 2 cations at 2.13 Å, -0.77 e", "3 O on 3 cations at 2.09 Å, -1.30 e", "1 OH on 3 cations at 2.27 Å, -0.68 e", "1 OH2 on 1 cation at 2.31 Å, +0.05 e"]}, "cell_A": [[5.107, 0.0, 0.0], [0.842, 7.361, 0.0], [0.0, 0.0, 31.0]], "fractional_positions": {"H": "0.8572 0.6822 0.7737; 0.0574 0.8238 0.7651; 0.9930 0.1013 0.7385; 0.9383 0.3984 0.2620; 0.8721 0.6777 0.2330; 0.0628 0.8269 0.2263", "O": "0.8684 0.8083 0.7664; 0.8768 0.0966 0.7140; 0.7480 0.6241 0.6974; 0.4088 0.1398 0.6875; 0.2853 0.8192 0.6735; 0.9108 0.3436 0.6515; 0.8191 0.8842 0.6456; 0.4179 0.4552 0.6402; 0.3397 0.0160 0.5976; 0.9478 0.6093 0.5940; 0.8588 0.1372 0.5861; 0.4828 0.6569 0.5655; 0.3700 0.3331 0.5540; 0.9950 0.8600 0.5320; 0.8983 0.3852 0.5265; 0.5121 0.9772 0.5204; 0.4160 0.5256 0.4785; 0.0345 0.1184 0.4741; 0.9364 0.6479 0.4676; 0.5672 0.1680 0.4455; 0.4535 0.8440 0.4342; 0.0723 0.3708 0.4134; 0.9845 0.8937 0.4065; 0.5884 0.4877 0.4012; 0.5117 0.0479 0.3591; 0.1126 0.6199 0.3548; 0.0201 0.1639 0.3481; 0.6511 0.6821 0.3253; 0.5244 0.3626 0.3126; 0.1859 0.8816 0.3022; 0.0532 0.4056 0.2866; 0.0590 0.6990 0.2325", "F": "0.6852 0.3858 0.7624; 0.3500 0.8948 0.7581; 0.2390 0.4958 0.7165; 0.6849 0.0099 0.2826; 0.5843 0.6018 0.2404; 0.2413 0.1242 0.2382", "Hf": "0.6004 0.8875 0.7090; 0.0729 0.6135 0.6580; 0.6740 0.4082 0.5906; 0.1618 0.1251 0.5389; 0.7609 0.9208 0.4704; 0.2417 0.6343 0.4200; 0.8312 0.4313 0.3513; 0.3173 0.1432 0.2996", "Zr": "0.6145 0.3631 0.7008; 0.1020 0.0742 0.6484; 0.6899 0.8704 0.5798; 0.1723 0.5838 0.5294; 0.7701 0.3797 0.4609; 0.2591 0.0963 0.4093; 0.8598 0.8901 0.3418; 0.3337 0.6164 0.2899"}}, "run_times": ["a crystal's r²SCAN+rVV10 relaxation in VASP, with steps from PET-MAD, 5 runs (12 to 24 atoms): 246 to 776 s each on 16 vCPUs (AMD EPYC, Intel Xeon).", "a search of the faces with the learned potential PET-MAD, 5 runs (48 to 60 atoms): 185 to 856 s each on 16 vCPUs (AMD EPYC, Intel Xeon).", "a film's r²SCAN+rVV10 relaxation in VASP, with steps from PET-MAD, 8 runs (48 to 60 atoms): 394 to 2,183 s each on 16 vCPUs (AMD EPYC).", "relaxations with the learned potential PET-MAD, 3 runs (48 to 60 atoms): 29 to 99 s each on 8 vCPUs (AMD EPYC, Intel Xeon).", "a film's single points in VASP, in r²SCAN+rVV10, r²SCAN, PBEsol and the LDA, with Bader's charges by critic2, 2 runs (48 to 60 atoms): 848 to 1,257 s each on 16 vCPUs (AMD EPYC).", "a film's one-shot HSE06 single point in VASP, after one in r²SCAN+rVV10, 2 runs (48 to 60 atoms): 749 to 1,023 s each on 16 vCPUs (AMD EPYC).", "a crystal's single points in VASP, in r²SCAN+rVV10, r²SCAN, PBEsol and the LDA, with Bader's charges by critic2 (12 atoms): 194 s on 8 vCPUs (Intel Xeon).", "a crystal's one-shot HSE06 single point in VASP, after one in r²SCAN+rVV10, 2 runs (12 atoms): 210 to 284 s each on 8 vCPUs (AMD EPYC).", "a crystal's single points in VASP, in r²SCAN+rVV10, r²SCAN, PBEsol and the LDA, with Bader's charges by critic2 (12 atoms): 322 s on 16 vCPUs (AMD EPYC).", "a film's HSE06 single point in VASP, after one in r²SCAN+rVV10 (48 atoms): 6,863 s on 32 vCPUs (AMD EPYC).", "a crystal's HSE06 single point in VASP, after one in r²SCAN+rVV10 (12 atoms): 754 s on 32 vCPUs (Intel Xeon).", "a molecule's r²SCAN+rVV10 relaxation in VASP, and its single points in the other functionals (2 atoms): 496 s on 16 vCPUs (AMD EPYC)."]}